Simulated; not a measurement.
{"formula": "Ag2Ga2Bi", "space_group": "P4/mbm", "property": "optical response and colour of a metal", "method": {"name": "r²SCAN", "program": "dft", "known_error": "In our tests on 21 metals, its reflectance near 633 nm missed the measured one by 4 percentage points in the median, but by 19 to 28 in copper, TiN and AuAl₂, and in an earlier test by 38 in VN."}, "notes": ["The spectrum is that of independent particles, without local fields or spin–orbit coupling. The free electrons' damping isn't calculated, but taken as 0.1 eV. The transitions between bands are smeared by 0.1 eV, and their lifetimes, which would smooth peaks and dips, are left out.", "A reflectance is a flat surface's at normal incidence, and the colour is that of its mirror reflection in daylight. They and ε are means over polarisations. The film is free-standing and has that mean ε, and the sunlight is AM1.5G. The sphere is far smaller than the wavelength, and a value for a range is a mean over photon energy.", "r²SCAN puts the filled d bands of Ag too high, so any transitions from them begin too low, in a true metal by some tenths of an eV.", "The lowest plasmon is taken as the first energy at which ε₁ rises through zero with an ε₂ under 2, or under 5 if that zero is sharp. The strongest peak of energy loss can lie far higher. Over 8 eV ε₁ often grazes zero, so the plasmon can be many eV wide, and another zero could have counted. Its energy hasn't been tested against measurement."], "structure": {"cell": {"a": 7.994, "c": 3.222}, "sites": [["Ag", "4g", 0.1282, 0.6282, 0], ["Ga", "4h", 0.3319, 0.8319, 0.5], ["Bi", "2a", 0, 0, 0]], "relaxed_in": "r²SCAN", "starting_structure": "a calculated one from the Alexandria database"}, "values": {"unscreened_plasma_energy_of_free_electrons_eV": 6.6, "least_unscreened_plasma_energy_over_polarisations_eV": 6.19, "polarisation_of_plasmon_and_onset": "along c", "lowest_plasmon_eV": 11.06, "interband_onset_eV": null, "reflectance_percent": {"450 nm": 78, "550 nm": 80, "633 nm": 80, "650 nm": 80}, "permittivity_at_633_nm": {"ε1": -30, "ε2": 26}, "interband_ε2": {"0.5 eV": 133, "0.75 eV": 107, "1 eV": 77, "1.25 eV": 55, "1.5 eV": 39, "2 eV": 24, "3 eV": 9.4, "5 eV": 3.2}, "plasmonic_quality_−ε1/ε2_at_633_nm": 1.2, "colour_CIELAB": {"L*": 92, "a*": 0, "b*": 1, "C*": 1}, "sunlight_absorbed_by_an_opaque_piece_percent": 19, "daylight_through_a_10_nm_film_percent": 15, "width_of_hyperbolic_range_eV": 0.0, "absorption_of_a_small_sphere_in_water_um2_per_um3": {"400 to 700 nm": 8.0, "700 to 1350 nm": 1.9}, "mean_interband_ε2_from_800_to_2500_nm": 79}, "ground_state": {"method": "r²SCAN", "program": "dft", "energy_above_hull_meV_per_atom": 187, "magnetic_order": "none"}, "notes_on_the_results": {"notes": ["The free electrons' plasma energy is 6.60 eV (6.2 across c and 7.3 along c). The plasmon is given for light polarised along c, where the crystal conducts best. With the transitions between bands, the lowest plasmon lies at 11.06 eV, where that polarisation's ε₁ rises through zero and ε₂, with the free electrons' part, is 0.80.", "For light polarised along c, the ε₂ of the transitions between bands is already over 1 at 0.3 eV, the lowest energy that is looked at, so no onset is given. A clear window, in which it stays under 1 just above the plasmon, is looked for only where the plasmon lies under 5 eV.", "At 633 nm, depending on the polarisation, it reflects 78% across c and 86% along c, a contrast of 8 points.", "The absorption of a small sphere of it in water has no strong, clear peak between 0.5 and 5 eV, but rises to 155 μm² per μm³ by 5 eV. The sphere's plasmon needs ε₁ near −3.5 and a small ε₂."]}, "run_times": {"this_property": ["r²SCAN single point with independent-particle optics (10 atoms, 288 k-points, 144-point k-mesh for the optics, 142 bands, k·p interpolation between the k-points): 2.3 min on 4 vCPUs (Intel Xeon)."]}}